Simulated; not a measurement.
{"formula": "ScAu3", "space_group": "Pmmn", "property": "surface energy and work function", "of": {"face": "(0 1 0)", "termination": "half a plane of Au, with ScAu at 1.47 Å beneath it as cut"}, "method": {"name": "r²SCAN on a slab", "program": "dft", "known_error": "In our r²SCAN tests, work functions were 0.2 eV too low on average and up to 0.7 (37 faces of 16 crystals), and five elements' mean surface energies within 21% of measurement; compounds' are untested."}, "notes": ["The surface stress is rough: in our test on one face of a metal, it went from 0.8 to 1.9 N/m with the mesh and the thickness.", "The cut leaves half of one plane on each side, and a face that ends in a whole plane can have very different values.", "The cut breaks 24.6 Au–Au (2.88 to 2.99 Å) and 24.6 Sc–Au (2.88 to 2.98 Å) bonds per nm², for the two new faces together.", "The slab is bare and stoichiometric. A learned potential (PET-OMat) chose its cut and starting positions, from which r²SCAN relaxed it. A reconstruction may have been missed, and no other thickness was tried.", "The values leave out spin–orbit coupling."], "caution": "The crystal's structure or ground state is in some doubt; see the notes after the results.", "values": {"surface_energy_J_per_m2": 1.2, "work_function_eV": 4.55, "tensile_surface_stress_averaged_over_directions_N_per_m": 1.2, "outer_atoms_move_out_from_slab_middle_A": {"Au": {"least": -0.22, "greatest": -0.08}}}, "structure": {"origin_choice": 2, "cell": {"a": 4.861, "b": 5.894, "c": 5.01}, "sites": [["Sc", "2a", 0.25, 0.25, 0.1549], ["Au", "2b", 0.25, 0.75, 0.1563], ["Au", "4e", 0.25, 0.5022, 0.6618]], "relaxed_in": "r²SCAN", "starting_structure": "a calculated one from the Materials Cloud three-dimensional crystals database, as copied in the data set Massive Atomic Diversity", "slab": {"atoms": 48, "thickness_A": 17.7, "surface_cell": {"a": 4.86, "b": 10.02, "gamma": 90.0}}}, "ground_state": {"method": "r²SCAN", "program": "dft", "energy_above_hull_meV_per_atom": 10, "magnetic_order": "none"}, "notes_on_the_results": {"notes": ["Another cut of this face gives 1.27 J/m², as the mean of its two sides.", "Another cut of this face gives 1.27 J/m².", "The remaining notes are on the crystal's structure and ground state.", "Learned potentials relaxed some other structures of this formula and put them higher, and DFT didn't calculate them, so one may still be lower."]}, "run_times": {"this_property": ["The learned potential PET-OMat, first guess at the structure, which DFT may not use (8 atoms): 9 s on 4 vCPUs (AMD EPYC).", "The learned potential PET-OMat, screening and relaxations of candidate slabs, 3 runs (at most 112 atoms): from 22 s (1 face) to 2.2 min (13 faces) on 16 vCPUs, summing to 3.0 min.", "r²SCAN relaxation in a fixed cell, 5 runs (cell with vacuum): from 29 s (24 atoms, 56 k-points, 4 steps) to 2.7 min (48 atoms, 32 k-points, 4 steps) on 16 vCPUs, summing to 7.7 min.", "r²SCAN single point, 9 runs: from 13 s (8 atoms, 1,452 k-points) to 2.6 min (48 atoms, 72 k-points, cell with vacuum) on 16 vCPUs (AMD EPYC), summing to 7.7 min.", "Together these used 4.9 vCPU-hours.", "These runs were for 5 cuts of its faces together."]}}